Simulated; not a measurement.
{"material": "P-3m1 PtSe₂(0001) on R-3m PdCoO₂(0001)", "family": "joints between two conductors", "design": {"substrate": "PdCoO2", "film": "PtSe2", "fit": 1}, "method": "One abrupt interface between two stoichiometric slabs in vacuum, at 0 K, with the film strained to the substrate. Each crystal was relaxed beforehand in r²SCAN+rVV10 in VASP. The learned potential PET-MAD ranked its faces and endings, and with D3 chose the arrangement, and but for a ferromagnet set the film's thinning and inner displacements and each slab's far face, which DFT holds as they are. r²SCAN+rVV10 in our DFT code (PAW, 480 eV, dipole correction) relaxed up to 6 Å on each side of the interface, and the same atoms of each slab alone, for up to three pairs of endings. The values are those of the pair with the highest work of separation less what its two cuts cost in the potential.", "check_against_measurements": {"summary": "The works were compared with published values for 30 pairs. The 6 pairs of solid elements, whose values rest on estimated surface energies, were 0.27 J/m² off (root mean square), but the 24 of a metal on a carbide, nitride or boride, mostly measured as liquid drops and then raised by 28% (the median by which the solid metals' calculated surface energies exceed their liquids' measured surface tensions), were 1.3 J/m² too high on average, and their differences hardly beat predicting none (1.15 against 1.26 J/m²). The work functions of 41 faces, nearly all of elements, were 0.31 eV off, and 0.11 eV too low on average. Works between other compounds, and the distance, are unchecked. About a fifth of the library was added after this comparison: most of its magnets, ordered alloys and semimetals, every crystal of over 24 atoms, and those with Pr, Nd or a noble gas.", "properties": {"work of separation": {"bar": "missed, with an error in a change of 1.18 J/m², against a bar of 0.45 and 1.44 for predicting no change", "least_change_taken_as_resolved": "1.45 J/m²"}, "contact potential": {"bar": "missed, with an error in a change of 0.41 eV, against a bar of 0.30 and 0.82 for predicting no change", "least_change_taken_as_resolved": "0.45 eV"}}}, "warnings": ["Nothing tests whether the two crystals would react, or whether this interface could be grown. Other faces, endings or oxygen contents can give very different values."], "substrate": {"formula": "PdCoO2", "space_group": "R-3m", "lattice_lengths_A": [2.817, 2.817, 17.74], "face": "(0001)", "cells_in_the_ending": 1, "outer_planes_before_relaxing": "Pd, O at 2.0 Å, Co at 3.0 Å", "bare_work_function_eV": 4.52}, "film": {"formula": "PtSe2", "space_group": "P-3m1", "lattice_lengths_A": [3.73, 3.73, 5.346], "face": "(0001)", "cells_in_the_ending": 1, "outer_planes_before_relaxing": "Se, Pt at 1.3 Å, Se at 2.6 Å", "bare_work_function_eV": 4.95}, "fit": "4 cells of PtSe₂(0001) on 7 of PdCoO₂(0001), with [1-210] along [41-50], in 48.1 Å² and 92 atoms; the film is strained by −0.1% and −0.1% in the plane and +0.1% along its normal", "values": {"work_of_separation_J_per_m2": 2.57, "shortest_distance_across_A": 2.32, "contact_potential_eV": 0.42}, "standard_errors": {}, "definitions": {"work_of_separation_J_per_m2": "The energy to part the interface into two relaxed slabs, with the film still strained.", "shortest_distance_across_A": "The shortest distance between an atom of the substrate and one of the film.", "contact_potential_eV": "The film's work function less the substrate's, on the bare faces that join."}, "search": ["the learned potential PET-MAD, with D3's dispersion, relaxed 32 placings of 2 pairs of endings, and has a work of separation of 2.50 J/m² for this one", "PdCoO₂ ends, before relaxing and in one cell of its face, in Pd, O at 2.0 Å, Co at 3.0 Å", "PtSe₂ ends, before relaxing and in one cell of its face, in Se, Pt at 1.3 Å, Se at 2.6 Å"], "other_endings": [], "bonding": "shortest distance across 2.32 Å (Se–Pd, the film's atom first); contacts within 1.17 times their covalent radii and 0.7 Å of both atoms' shortest: Se–Pd 14.6 per nm² at 2.32–2.51 Å", "structure": {"cell_A": [[-1.409, 7.319, 0.0], [-5.634, -4.879, 0.0], [0.0, 0.0, 38.4]], "symbols": "O Co O Pd O Co O Pd O Co O Pd O Co O Pd O Co O Pd O Co O Pd O Co O Pd O Co O Pd O Co O Pd O Co O Pd O Co O Pd O Co O Pd O Co O Pd O Co O Pd Se Pt Se Se Pt Se Se Pt Se Se Pt Se Se Pt Se Se Pt Se Se Pt Se Se Pt Se Se Pt Se Se Pt Se Se Pt Se Se Pt Se", "substrate_atoms": 56, "positions_from_the_learned_potential_A": [[-2.82, -1.62, 6.65], [-4.23, -0.81, 7.52], [-5.63, 0.01, 8.51], [-5.63, 0.0, 10.47], [-5.63, -0.0, 12.47], [-2.82, -1.63, 13.41], [-4.21, -0.83, 14.38], [-4.26, -0.71, 16.47], [-4.22, 0.82, 6.65], [-5.63, 1.63, 7.52], [-5.63, -4.87, 8.51], [-5.63, -4.88, 10.47], [-5.63, -4.87, 12.46], [-4.23, 0.81, 13.42], [-5.64, 1.64, 14.36], [-5.62, 1.53, 16.43], [-1.41, 0.82, 6.65], [-2.82, 1.63, 7.52], [-4.22, 2.45, 8.51], [-4.22, 2.44, 10.47], [-4.22, 2.44, 12.46], [-1.41, 0.81, 13.41], [-2.82, 1.61, 14.36], [-2.75, 1.69, 16.43], [-2.82, 3.26, 6.65], [-4.23, 4.07, 7.52], [-4.22, -2.43, 8.51], [-4.22, -2.44, 10.47], [-4.23, -2.44, 12.47], [-2.81, 3.25, 13.42], [-4.21, 4.07, 14.36], [-4.32, 4.1, 16.43], [-5.63, 3.26, 6.65], [-5.63, -3.25, 7.52], [-1.41, 2.45, 8.51], [-1.41, 2.44, 10.47], [-1.4, 2.44, 12.47], [-5.64, 3.26, 13.42], [-5.65, -3.26, 14.38], [-5.53, -3.28, 16.47], [-5.63, -1.62, 6.65], [-1.41, 4.07, 7.52], [-2.82, 4.89, 8.51], [-2.81, 4.88, 10.47], [-2.81, 4.88, 12.46], [-5.63, -1.63, 13.43], [-1.4, 4.08, 14.38], [-1.49, 3.99, 16.47], [-1.41, 5.7, 6.65], [-1.41, -0.81, 7.52], [-2.82, 0.01, 8.51], [-2.81, 0.0, 10.47], [-2.82, -0.0, 12.46], [-1.41, 5.69, 13.41], [-1.41, -0.81, 14.36], [-1.41, -0.82, 16.4], [-5.63, -1.63, 31.75], [-0.7, 1.21, 30.44], [-2.11, 2.84, 29.15], [-5.63, -1.64, 26.43], [-0.7, 1.21, 25.13], [-2.11, 2.84, 23.83], [-5.64, -1.63, 21.21], [-0.69, 1.21, 19.94], [-2.13, 2.74, 18.54], [-3.52, 4.46, 31.75], [-4.22, 2.43, 30.44], [-4.22, -3.26, 29.15], [-3.52, 4.46, 26.43], [-4.22, 2.43, 25.13], [-4.22, -3.26, 23.83], [-3.51, 4.44, 21.26], [-4.23, 2.43, 19.94], [-4.13, -3.22, 18.54], [-6.33, 2.02, 31.75], [-1.4, 4.87, 30.44], [-1.4, -0.82, 29.15], [-6.34, 2.02, 26.43], [-1.41, 4.87, 25.13], [-1.41, -0.82, 23.83], [-6.33, 2.04, 21.25], [-1.42, 4.86, 19.94], [-1.41, -0.82, 18.71], [-2.81, 0.81, 31.75], [-3.51, -1.23, 30.44], [-4.92, 0.4, 29.15], [-2.81, 0.8, 26.43], [-3.52, -1.23, 25.13], [-4.93, 0.4, 23.83], [-2.84, 0.81, 21.25], [-3.53, -1.21, 19.94], [-5.01, 0.47, 18.54]], "relaxed_positions_A": [[-2.82, -1.62, 6.65], [-4.23, -0.81, 7.52], [-5.63, 0.01, 8.51], [-5.63, 0.0, 10.47], [-5.63, -0.01, 12.47], [-2.81, -1.63, 13.42], [-4.21, -0.82, 14.39], [-4.26, -0.71, 16.47], [-4.22, 0.82, 6.65], [-5.63, 1.63, 7.52], [-5.63, -4.87, 8.51], [-5.63, -4.88, 10.47], [-5.63, -4.88, 12.46], [-4.22, 0.81, 13.42], [-5.64, 1.64, 14.37], [-5.63, 1.54, 16.45], [-1.41, 0.82, 6.65], [-2.82, 1.63, 7.52], [-4.22, 2.45, 8.51], [-4.22, 2.44, 10.47], [-4.22, 2.44, 12.46], [-1.41, 0.81, 13.42], [-2.82, 1.62, 14.37], [-2.74, 1.67, 16.45], [-2.82, 3.26, 6.65], [-4.23, 4.07, 7.52], [-4.22, -2.43, 8.51], [-4.22, -2.44, 10.47], [-4.23, -2.44, 12.47], [-2.81, 3.25, 13.42], [-4.21, 4.07, 14.37], [-4.3, 4.1, 16.45], [-5.63, 3.26, 6.65], [-5.63, -3.25, 7.52], [-1.41, 2.45, 8.51], [-1.41, 2.44, 10.47], [-1.4, 2.44, 12.47], [-5.63, 3.25, 13.42], [-5.64, -3.26, 14.39], [-5.52, -3.27, 16.47], [-5.63, -1.62, 6.65], [-1.41, 4.07, 7.52], [-2.82, 4.89, 8.51], [-2.81, 4.88, 10.47], [-2.81, 4.88, 12.46], [-5.63, -1.63, 13.44], [-1.41, 4.08, 14.39], [-1.48, 3.98, 16.47], [-1.41, 5.7, 6.65], [-1.41, -0.81, 7.52], [-2.82, 0.01, 8.51], [-2.81, 0.0, 10.47], [-2.82, -0.0, 12.46], [-1.4, 5.7, 13.42], [-1.41, -0.81, 14.38], [-1.41, -0.81, 16.41], [-5.63, -1.63, 31.7], [-0.7, 1.22, 30.38], [-2.11, 2.84, 29.1], [-5.63, -1.63, 26.38], [-0.7, 1.21, 25.08], [-2.11, 2.84, 23.78], [-5.63, -1.63, 21.22], [-0.69, 1.22, 19.97], [-2.13, 2.71, 18.53], [-3.52, 4.47, 31.7], [-4.22, 2.44, 30.38], [-4.22, -3.25, 29.1], [-3.52, 4.47, 26.38], [-4.22, 2.43, 25.08], [-4.22, -3.26, 23.78], [-3.49, 4.43, 21.27], [-4.22, 2.43, 19.96], [-4.11, -3.21, 18.53], [-6.33, 2.03, 31.7], [-1.4, 4.88, 30.38], [-1.4, -0.81, 29.1], [-6.34, 2.03, 26.38], [-1.41, 4.87, 25.08], [-1.41, -0.82, 23.78], [-6.32, 2.08, 21.27], [-1.41, 4.86, 19.97], [-1.41, -0.82, 18.74], [-2.81, 0.81, 31.7], [-3.52, -1.22, 30.38], [-4.93, 0.4, 29.1], [-2.82, 0.81, 26.38], [-3.52, -1.23, 25.08], [-4.93, 0.4, 23.78], [-2.87, 0.8, 21.27], [-3.53, -1.21, 19.97], [-5.03, 0.48, 18.53]], "largest_force_eV_per_A": 0.013}, "run_times": ["structure search with the learned potential PET-MAD and D3 (92 atoms): 150 s on 16 vCPUs (AMD EPYC).", "r²SCAN+rVV10 relaxation of a slab in our DFT code, 3 runs (36 to 92 atoms): 34 to 461 s each on 16 vCPUs (AMD EPYC).", "r²SCAN+rVV10 single point of a slab in our DFT code, 3 runs (36 to 92 atoms): 60 to 308 s each on 16 vCPUs (AMD EPYC, Intel Xeon)."]}